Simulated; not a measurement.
{"formula": "ZnSb", "space_group": "Pbca", "property": "an insulator's gap by GW with its levels iterated, and r²SCAN's screening held", "method": {"name": "evGW₀, starting from the crystal as relaxed in r²SCAN", "program": "VASP 6.6.1; our DFT code", "as_run": ["evGW₀, by VASP on top of our DFT code's G₀W₀, on the structure that r²SCAN relaxed in our DFT code, without spin–orbit coupling or phonons. The levels in G are iterated, while the orbitals and the screening stay r²SCAN's."], "by_quantity": ["band gap, least direct gap: evGW₀"], "in_general": "The quasiparticle levels are put back into the Green's function until they reproduce themselves, while the orbitals and the screening stay r²SCAN's. That suits s and p semiconductors, and fails where r²SCAN's bands are poor. Spin–orbit coupling and phonons are left out. On nine simple solids it missed measured gaps, with phonons' effect removed, by 0.1 eV on average and 0.4 at worst. Our DFT code calculates the first step and VASP the further cycles. Our own scripts extrapolate the first step in plane waves and k-points, add the cycles' change, and interpolate onto denser bands."}, "notes": ["evGW₀, by VASP on top of our DFT code's G₀W₀, on the structure that r²SCAN relaxed in our DFT code, without spin–orbit coupling or phonons. The levels in G are iterated, while the orbitals and the screening stay r²SCAN's.", "Spin–orbit coupling on Sb can narrow the gap by tenths of an eV or more where its p or d states form a band edge, above all a degenerate one."], "values": {"band_gap_by_evGW₀_in_eV": 0.61, "least_direct_gap_by_evGW₀_in_eV": 0.92}, "structure": {"cell": {"a": 6.22, "b": 7.729, "c": 8.138}, "sites": [["Zn", "8c", 0.0366, 0.1041, 0.1269], ["Sb", "8c", 0.1416, 0.5832, 0.8914]], "relaxed_in": "r²SCAN", "starting_structure": "a measured one from the Crystallography Open Database"}, "notes_on_the_results": {"notes": ["Band gap by evGW₀: 0.61 eV, indirect, from a point near k = (0.43, 0, 0) to a point near k = (0.27, 0.24, 0.12). At their nearest, the two edges' k-points lie 0.27 Å⁻¹ apart. The least direct gap is 0.92 eV, at a point near k = (0.47, 0, 0). Here k is in the reciprocal axes of the conventional cell.", "Between the two edge states r²SCAN gives a gap of 0.37 eV, one step of GW from it gives 0.57 and evGW₀ gives 0.61.", "One step keeps only the share Z of the correction, 0.77 at the top and 0.78 at the bottom, and iterating the levels restores part of the rest.", "Convergence: the first step is our DFT code's, extrapolated in its k-mesh and basis, with a remainder that is fitted to higher cutoffs in small cells. What the cycles add to it is VASP's, on 4 k-points with the screening cut off at 100 eV. The numerical error is about ±0.10 eV, its largest part from the first step's extrapolations."], "on_the_method": {"caveats": ["The numerical error is about ±0.10 eV, its largest part from the first step's extrapolations."], "uncertainty_of_the_calculation": {"band gap": "0.1 eV"}}}, "run_times": {"this_calculation": ["Our DFT code, G₀W₀@r²SCAN quasiparticle energies with their ground state, 2 runs (16 atoms): 3.2 min (2 k-points, 2,047 bands, 165 eV screening cutoff) and 5.1 min (16 k-points, 996 bands, 100 eV screening cutoff) on 16 vCPUs (AMD EPYC).", "Our DFT code, G₀W₀@r²SCAN quasiparticle energies with their ground state, 2 runs (16 atoms): 6.2 min (32 k-points, 996 bands, 100 eV screening cutoff) and 7.2 min (2 k-points, 3,889 bands, 260 eV screening cutoff) on 60 vCPUs (AMD EPYC).", "Our DFT code, G₀W₀@r²SCAN quasiparticle energies with their ground state, 2 runs (16 atoms, 2 k-points): 67 s (996 bands, 100 eV screening cutoff) and 2.4 min (1,120 bands, 105 eV screening cutoff) on 4 vCPUs (AMD EPYC).", "Our DFT code, r²SCAN single point with band energies (16 atoms, 72 k-points, bands at 7 k-points): 17 s on 4 vCPUs (AMD EPYC)."]}}